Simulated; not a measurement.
{"formula": "ScB2", "space_group": "P6/mmm", "property": "the elastic constants, and the bulk, shear and Young's moduli", "method": {"name": "small strains, starting from the crystal as relaxed in vdW-DF2", "program": "VASP 6.6.1", "run_in": "vdW-DF2", "as_run": ["VASP strained the relaxed crystal, in vdW-DF2."], "in_general": "The cell is strained slightly along each independent direction, its atoms are relaxed, and the elastic constants are read from the stresses, in the ground state's own method and magnetic order. The moduli are Hill's means for a dense polycrystal at 0 K. They say how a perfect crystal gives at first, and nothing of when it yields or breaks. Our DFT code, VASP or ABINIT gives the forces and stresses, and our own scripts fit the constants to them. Outside our DFT code they also relax the atoms, and they correct VASP's stress for its cutoff."}, "notes": ["VASP strained the relaxed crystal, in vdW-DF2."], "values": {"bulk_modulus_in_GPa": 179, "shear_modulus_in_GPa": 176, "Young's_modulus_in_GPa": 398}, "structure": {"cell": {"a": 3.158, "c": 3.587}, "sites": [["Sc", "1a", 0, 0, 0], ["B", "2d", "1/3", "2/3", 0.5]], "relaxed_in": "vdW-DF2", "starting_structure": "a measured one from the Crystallography Open Database"}, "notes_on_the_results": {"notes": ["Elastic constants in GPa (atoms relaxed under strains of about 2%, x along a and y in the plane of a and b): C₁₁ = 457, C₁₂ = 52.2, C₁₃ = 62.3, C₃₃ = 350, C₄₄ = 162.", "A polycrystal, by Hill's mean: bulk modulus 179 GPa, shear modulus 176 GPa, Young's modulus 398 GPa, Poisson's ratio 0.13."]}, "run_times": {"this_calculation": ["The learned potential PET-OMat, finite-difference Hessian to precondition DFT's relaxation, 4 runs (3 atoms): 1 to 11 s each on 4 vCPUs (AMD EPYC), summing to 24 s.", "VASP, vdW-DF2 relaxation in a fixed cell for the elastic constants, 4 runs (3 atoms, 11,109 k-points): from 59 s (1 step) to 7.1 min (3 steps) on 16 vCPUs, summing to 16 min.", "Together these used 4.2 vCPU-hours."]}}